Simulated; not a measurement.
{"formula": "BaO", "space_group": "Fm-3m", "property": "an insulator's band gap by Slater's half-occupation idea, a semilocal stand-in for GW", "method": {"name": "the DFT-1/2 method, starting from the crystal as relaxed in r²SCAN", "program": "VASP 6.6.1; Quantum ESPRESSO 7.5 for the free atoms' tabulated potentials", "run_in": "PBEsol-1/2", "in_general": "Ferreira, Marques and Teles's method (2008) adds to PBEsol the change in an atom's potential on losing half an electron, cut off to give the widest gap. It is self-consistent, without spin–orbit coupling. Against Tran and Blaha's measured gaps (2017), ours average 0.3 eV too wide for 32 semiconductors (at worst 1.0), and too narrow for five wide-gap oxides (0.5), seven wide-gap halides (1.0), and copper(I) oxide and halides (0.9). Quantum ESPRESSO's atomic code gives that change in the potential, and VASP the levels. Our own scripts trim the change, add it to the PAW data, choose the shells and radii, and find the band edges.", "caveats": ["Its base functional and its rule for d shells were kept here partly because the alternatives overshot measured gaps further, and this crystal may have been among those compared."]}, "structure": {"cell": {"a": 5.544}, "sites": [["Ba", "4a", 0, 0, 0], ["O", "4b", 0.5, 0.5, 0.5]], "relaxed_in": "r²SCAN", "starting_structure": "a measured one from the Crystallography Open Database"}, "values": {"band_gap_in_PBEsol-1/2_in_eV": 4.34, "excess_of_the_least_direct_gap_over_the_band_gap_in_PBEsol-1/2_in_eV": 0}, "notes_on_the_results": {"notes": ["Band gap in PBEsol-1/2, by VASP, on the structure that r²SCAN gave: 4.34 eV, direct, at X.", "In plain PBEsol, the valence top's projection on the atoms' orbitals is 85% O p and 15% Ba p. Half an electron was taken from O 2p.", "The radius was scanned on a coarser k-mesh, where plain PBEsol gives a gap of 1.94 eV. With O 2p's potential cut off at 1.45, 1.70 and 1.98 Å, the gap is 4.05, 4.33 and 4.22 eV, so 1.75 Å was taken, at the peak of a curve through those.", "With the correction, the projection is 84% O p and 16% Ba p at the valence top, and 97% Ba d at the conduction bottom.", "Band gap in r²SCAN itself, by our DFT code in the ground state: 2.38 eV, direct, at X."]}, "run_times": {"this_calculation": ["VASP, PBEsol-1/2 ground state and band-edge search, with the coarser runs that choose the correction (2 atoms, 6×6×6 k-mesh): 29 s on 16 vCPUs (Intel Xeon)."]}}